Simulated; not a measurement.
{"material": "amorphous Si₃₉Ca₃₇B₂₄ oxide", "nominal_atomic_percent": {"B": 9.56, "Ca": 14.74, "O": 60.16, "Si": 15.54}, "how_its_cells_were_made": "The learned potential PET-MAD-S 1.6 cooled 6 melts of about 103 atoms (starting temperature 3700 to 4100 K) at 100 to 110 K/ps, with its pressure corrected to DFT's, to 45% of their starting temperature, and then to 300 K in a few ps. VASP, in r²SCAN+rVV10 without spin, then relaxed each glass's atoms and volume at 0 K. Springs kept the hot anions from pairing. So fast a quench leaves more disorder than a real glass has, and the composition may really crystallise or unmix.", "cell": "Number 3 of 6. One cell's values scatter about the glass's.", "atoms_in_the_cell": {"B": 10, "Ca": 15, "O": 62, "Si": 16}, "structure": {"method": "A learned potential's quench, last relaxed in r²SCAN+rVV10 by our DFT code.", "cubic_cell_side_angstrom": 11.055, "positions_angstrom": {"B": [[1.9, 4.31, 4.03], [3.66, 8.31, 7.17], [0.32, 8.31, 10.89], [2.52, 2.15, 3.49], [6.92, 7.15, 5.03], [1.74, 3.62, 8.49], [4.04, 4.38, 10.55], [8.92, 3.45, 3.69], [7.21, 10.14, 8.16], [2.65, 4.3, 6.14]], "Ca": [[10.85, 10.89, 7.04], [7.37, 4.65, 9.58], [9.33, 8.86, 3.77], [10.08, 1.13, 1.43], [10.16, 5.72, 1.14], [2.67, 6.93, 9.94], [4.69, 0.1, 3.03], [3.33, 10.95, 5.77], [1.9, 2.98, 0.61], [4.54, 5.81, 3.7], [9.46, 7.15, 8.43], [1.67, 8.39, 2.25], [5.08, 5.41, 7.4], [6.56, 10.66, 0.15], [8.41, 2.81, 7.13]], "O": [[7.14, 9.52, 6.88], [0.17, 10.23, 2.32], [8.91, 7.56, 2.02], [8.79, 11.05, 3.52], [0.21, 7.74, 3.81], [9.24, 1.11, 6.05], [1.63, 3.83, 5.3], [5.03, 4.78, 9.75], [5.54, 10.83, 5.04], [3.47, 1.65, 4.23], [4.26, 3.26, 0.42], [1.35, 9.27, 10.88], [0.65, 7.19, 0.48], [10.12, 8.61, 10.38], [8.85, 10.93, 0.05], [2.63, 11.04, 9.51], [2.38, 8.9, 7.03], [6.15, 7.44, 2.05], [2.77, 4.84, 10.63], [5.99, 4.52, 2.73], [10.41, 5.45, 4.89], [1.02, 0.92, 0.33], [6.95, 0.53, 8.1], [1.83, 0.88, 7.16], [7.6, 5.71, 0.81], [6.88, 6.82, 8.81], [2.43, 10.14, 3.75], [4.33, 1.22, 7.89], [4.93, 7.69, 10.67], [10.73, 8.66, 6.76], [4.89, 9.65, 1.37], [8.62, 9.86, 8.64], [10.95, 10.8, 9.36], [10.8, 3.59, 0.28], [7.39, 8.24, 10.98], [8.75, 5.25, 7.08], [2.44, 3.51, 3.06], [8.4, 3.95, 4.86], [9.13, 3.03, 9.21], [2.56, 4.15, 7.52], [0.5, 4.06, 8.75], [6.97, 3.34, 0.52], [6.31, 3.09, 7.9], [5.74, 1.58, 10.07], [3.72, 4.87, 5.61], [6.7, 8.47, 4.65], [6.23, 9.5, 9.13], [1.37, 6.73, 6.04], [3.9, 7.3, 7.99], [1.62, 5.6, 3.66], [8.26, 6.77, 4.88], [0.86, 7.27, 8.62], [9.62, 5.46, 9.97], [8.65, 4.06, 2.47], [1.49, 1.44, 2.86], [4.58, 8.93, 6.34], [5.98, 6.32, 5.44], [5.76, 1.27, 1.53], [3.59, 7.3, 1.92], [2.28, 2.53, 9.2], [9.74, 2.36, 3.66], [0.11, 0.26, 4.69]], "Si": [[5.83, 1.65, 8.43], [0.6, 6.46, 4.65], [1.09, 10.96, 3.39], [10.28, 3.97, 9.82], [7.18, 4.41, 1.76], [9.61, 0.91, 4.52], [1.04, 7.9, 7.16], [6.02, 9.5, 5.74], [6.29, 7.97, 9.73], [4.82, 8.06, 1.26], [5.63, 2.39, 0.44], [1.25, 10.83, 10.34], [7.56, 7.31, 1.26], [9.54, 10.1, 9.94], [8.91, 5.4, 5.51], [2.77, 1.18, 8.4]]}}, "density": {"method": "The volume that VASP's r²SCAN+rVV10 gave after the learned potential's quench.", "known_error": "It was 4% from the measured density (root mean square) in 45 oxide glasses and dense films.", "g_per_cm3": 2.64}, "thermal_conductivity": {"method": "Calculated by the harmonic theory of Allen and Feldman, in r²SCAN+rVV10 without spin, by our plane-wave PAW DFT code. That relaxed the cell's atoms again at its volume, to 0.003 eV/Å, and found its force constants by perturbation theory, at 500 eV and Γ. They were interpolated to 4×4×4 wavevectors, with the long-ranged forces of the Born charges. A mode's diffusivity sums its couplings to the others by the heat flux, and we gave that sum's delta function a Gaussian's standard deviation of 1.3 meV, which is four spacings of the lower half of the modes. The modes have Bose–Einstein statistics, and the structure is frozen at every temperature. Anharmonicity, the long free paths of sound waves, any electrons' heat and a film's interfaces are left out.", "known_error": "It usually reads low, and it failed its check on films. For about 55 bulk oxide glasses at room temperature, it gave a median 0.8 of the measured value, and 0.65 to 1.1 for eight in ten. About a quarter of those were measured as diffusivities, which we multiplied by our own heat capacities. For 19 oxide and nitride films the median was 0.8 too, but that range was 0.5 to 1.6, and it predicted the changes between one laboratory's films no better than assuming none. In–Zn and In–Ga–Zn oxides read 0.45 to 0.75, and no oxide of Hf or Zr could be checked. Other temperatures are nearly unchecked, and the cold values can be much lower still, as Si₃N₄'s was at 100 K.", "at_300_k_w_per_m_k": 0.741, "along_x_y_and_z_at_300_k_w_per_m_k": [0.796, 0.73, 0.696], "by_temperature_w_per_m_k": {"100 K": 0.418, "150 K": 0.554, "200 K": 0.64, "250 K": 0.699, "300 K": 0.741, "400 K": 0.796, "500 K": 0.83, "600 K": 0.852}}, "dielectric_response": {"method": "Perturbation theory in r²SCAN+rVV10 by our DFT code, on a shifted 2×2×2 mesh, with the ions' part from the harmonic modes at Γ. One soft mode can dominate that part in a cell.", "known_error": "These weren't themselves checked against measurements. In 356 oxide cells both constants were a median 2% above those of a method in VASP, whose static constant erred by about 25% against measured oxides. That one was 1.6 to 1.8 times too high for five of nine films with much La or Zr, and only 0.4 to 0.6 of the four highest measured constants, those of Nb₂O₅, SrTa₂O₆, LaLuO₃ and a bismuth borate.", "electronic_dielectric_constant": 2.57, "static_dielectric_constant": 7.94, "mean_born_charges_e": {"B": 2.21, "Ca": 2.36, "O": -1.71, "Si": 3.03}}, "run_times": ["r²SCAN+rVV10 relaxation, perturbation theory with a field and Allen–Feldman sums in our DFT code (103 atoms): 414 s on 16 vCPUs (AMD EPYC)."]}